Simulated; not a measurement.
{"material": "Sr in Ru", "family": "solutes and basal stacking faults in ruthenium and titanium", "design": {"metal": "Ru", "solute": "Sr"}, "subject": "A solute's effect on the basal stacking fault I₂ of an hcp metal", "method": "The DFT code: r²SCAN with PAW at 420 eV and Gaussian smearing of 0.2 eV, extrapolated to none. Periodic stacks of six basal layers of four atoms, with and without the intrinsic fault I₂, have their atoms relaxed in a fixed cell, on a mesh of 17×17×6 k-points in Ru and 15×15×6 in Ti. A solute's volume comes from the stress in a crystal of 96 atoms, which the learned potential PET-OMat (for Ru) or PET-MAD (for Ti) relaxes first. V, Cr, Mn, Fe and Co are given a starting spin. If that potential finds that a rattle lowers any stack with the solute, all four start from its rattled minima, on a coarser mesh.", "check_against_measurements": {"summary": "No measured slope was found for any hcp metal, so the checks are on others. Five solutes' slopes in Cu and Ag were off by 60% of their size, and the ratio between two pure fcc metals' faults by about 30%. A sixth slope, of Mg in Al (Kritzinger 1967), whose measured change is within its own error, was missed by 36 mJ/m² for each at.%. The one hcp metal with a measured fault, Co, came out with the wrong sign (−75 mJ/m², against 27, Korner 1983), and so isn't offered.", "properties": {"slope of the stacking-fault energy": {"bar": "unchecked", "least_change_taken_as_resolved": "20 mJ/m² per at.%"}}}, "limits": "All is at 0 K. The solute takes the place of a metal atom and lies at random, so it doesn't gather at the fault, and whether it would dissolve or precipitate isn't tested. Each solute has six images of itself two bond lengths away in its layer, with their spins parallel, and the slope is that between 0 and 4.2 at.%. A solute with spin starts from one state in each cell, and no lower one is sought.", "values": [{"property": "volume that one dissolved atom adds", "value": 11.875, "unit": "Å³"}, {"property": "stacking-fault energy of the pure metal", "value": 702.062, "unit": "mJ/m²"}, {"property": "slope of the stacking-fault energy", "value": -60.896, "unit": "mJ/m² per at.%"}], "report": "Ru is hcp here, with a = 2.704 Å, c = 4.262 Å and a bulk modulus of 339 GPa.\nIn the grain, Sr (in place of one Ru, 12 neighbours at 2.77–2.81 Å and the next at 3.76) changes the volume by +11.88 Å³, or +88% of one Ru atom's. The learned potential PET-OMat relaxed that cell, and r²SCAN relaxed it further.\nAt 0 K, the intrinsic stacking fault of pure Ru costs 702.1 mJ/m². With Sr as a quarter of the first, second or third layer from the fault, it costs 174.4, 458.1 or 712.5. Their mean, 448.3, stands for a random solution of 4.2 at.%, at that solution's own volume, so each at.% changes the fault's energy by -60.90 mJ/m².\nIn the learned potential PET-OMat a rattle lowers at least one of the stacks with Sr, so DFT relaxed all four from that potential's rattled minima. Sr ends 0.00 Å from the centre of its neighbours with no fault, and 0.22, 0.09 and 0.03 Å with one.", "cells": [{"cell": "clean grain", "k_mesh": [5, 5, 5], "energy_eV": -565507.420461315, "stress_GPa": [[-0.1759, 0.0, -0.0], [0.0, -0.1759, -0.0], [-0.0, -0.0, -0.1115]], "total_site_moment_bohr_magnetons": 0.0, "start_made_by": "the ideal lattice", "start_angstrom": {"symbols": ["Ru", "Ru", "Ru", "Ru", "Ru", "Ru", "Ru", "Ru", "Ru", "Ru", "Ru", "Ru", "Ru", "Ru", "Ru", "Ru", "Ru", "Ru", "Ru", "Ru", "Ru", "Ru", "Ru", "Ru", "Ru", "Ru", "Ru", "Ru", "Ru", "Ru", "Ru", "Ru", "Ru", "Ru", "Ru", "Ru", "Ru", "Ru", "Ru", "Ru", "Ru", "Ru", "Ru", "Ru", "Ru", "Ru", "Ru", "Ru", "Ru", "Ru", "Ru", "Ru", "Ru", "Ru", "Ru", "Ru", "Ru", "Ru", "Ru", "Ru", "Ru", "Ru", "Ru", "Ru", "Ru", "Ru", "Ru", "Ru", "Ru", "Ru", "Ru", "Ru", "Ru", "Ru", "Ru", "Ru", "Ru", "Ru", "Ru", "Ru", "Ru", "Ru", "Ru", "Ru", "Ru", "Ru", "Ru", "Ru", "Ru", "Ru", "Ru", "Ru", "Ru", "Ru", "Ru", "Ru"], "cell": [[10.8148, 0.0, 0.0], [-5.4074, 9.365892, 0.0], [0.0, 0.0, 12.7848]], "positions": [[0.0, 0.0, 0.0], [0.0, 1.560982, 2.1308], [0.0, 0.0, 4.2616], [0.0, 1.560982, 6.3924], [0.0, 0.0, 8.5232], [0.0, 1.560982, 10.654], [-1.35185, 2.341473, 0.0], [-1.35185, 3.902455, 2.1308], [-1.35185, 2.341473, 4.2616], [-1.35185, 3.902455, 6.3924], [-1.35185, 2.341473, 8.5232], [-1.35185, 3.902455, 10.654], [-2.7037, 4.682946, 0.0], [-2.7037, 6.243928, 2.1308], [-2.7037, 4.682946, 4.2616], [-2.7037, 6.243928, 6.3924], [-2.7037, 4.682946, 8.5232], [-2.7037, 6.243928, 10.654], [-4.05555, 7.024419, 0.0], [-4.05555, 8.585401, 2.1308], [-4.05555, 7.024419, 4.2616], [-4.05555, 8.585401, 6.3924], [-4.05555, 7.024419, 8.5232], [-4.05555, 8.585401, 10.654], [2.7037, 0.0, 0.0], [2.7037, 1.560982, 2.1308], [2.7037, 0.0, 4.2616], [2.7037, 1.560982, 6.3924], [2.7037, 0.0, 8.5232], [2.7037, 1.560982, 10.654], [1.35185, 2.341473, 0.0], [1.35185, 3.902455, 2.1308], [1.35185, 2.341473, 4.2616], [1.35185, 3.902455, 6.3924], [1.35185, 2.341473, 8.5232], [1.35185, 3.902455, 10.654], [0.0, 4.682946, 0.0], [0.0, 6.243928, 2.1308], [0.0, 4.682946, 4.2616], [0.0, 6.243928, 6.3924], [0.0, 4.682946, 8.5232], [0.0, 6.243928, 10.654], [-1.35185, 7.024419, 0.0], [-1.35185, 8.585401, 2.1308], [-1.35185, 7.024419, 4.2616], [-1.35185, 8.585401, 6.3924], [-1.35185, 7.024419, 8.5232], [-1.35185, 8.585401, 10.654], [5.4074, 0.0, 0.0], [5.4074, 1.560982, 2.1308], [5.4074, 0.0, 4.2616], [5.4074, 1.560982, 6.3924], [5.4074, 0.0, 8.5232], [5.4074, 1.560982, 10.654], [4.05555, 2.341473, 0.0], [4.05555, 3.902455, 2.1308], [4.05555, 2.341473, 4.2616], [4.05555, 3.902455, 6.3924], [4.05555, 2.341473, 8.5232], [4.05555, 3.902455, 10.654], [2.7037, 4.682946, 0.0], [2.7037, 6.243928, 2.1308], [2.7037, 4.682946, 4.2616], [2.7037, 6.243928, 6.3924], [2.7037, 4.682946, 8.5232], [2.7037, 6.243928, 10.654], [1.35185, 7.024419, 0.0], [1.35185, 8.585401, 2.1308], [1.35185, 7.024419, 4.2616], [1.35185, 8.585401, 6.3924], [1.35185, 7.024419, 8.5232], [1.35185, 8.585401, 10.654], [8.1111, 0.0, 0.0], [8.1111, 1.560982, 2.1308], [8.1111, 0.0, 4.2616], [8.1111, 1.560982, 6.3924], [8.1111, 0.0, 8.5232], [8.1111, 1.560982, 10.654], [6.75925, 2.341473, 0.0], [6.75925, 3.902455, 2.1308], [6.75925, 2.341473, 4.2616], [6.75925, 3.902455, 6.3924], [6.75925, 2.341473, 8.5232], [6.75925, 3.902455, 10.654], [5.4074, 4.682946, 0.0], [5.4074, 6.243928, 2.1308], [5.4074, 4.682946, 4.2616], [5.4074, 6.243928, 6.3924], [5.4074, 4.682946, 8.5232], [5.4074, 6.243928, 10.654], [4.05555, 7.024419, 0.0], [4.05555, 8.585401, 2.1308], [4.05555, 7.024419, 4.2616], [4.05555, 8.585401, 6.3924], [4.05555, 7.024419, 8.5232], [4.05555, 8.585401, 10.654]]}, "relaxed_by_dft_angstrom": {"symbols": ["Ru", "Ru", "Ru", "Ru", "Ru", "Ru", "Ru", "Ru", "Ru", "Ru", "Ru", "Ru", "Ru", "Ru", "Ru", "Ru", "Ru", "Ru", "Ru", "Ru", "Ru", "Ru", "Ru", "Ru", "Ru", "Ru", "Ru", "Ru", "Ru", "Ru", "Ru", "Ru", "Ru", "Ru", "Ru", "Ru", "Ru", "Ru", "Ru", "Ru", "Ru", "Ru", "Ru", "Ru", "Ru", "Ru", "Ru", "Ru", "Ru", "Ru", "Ru", "Ru", "Ru", "Ru", "Ru", "Ru", "Ru", "Ru", "Ru", "Ru", "Ru", "Ru", "Ru", "Ru", "Ru", "Ru", "Ru", "Ru", "Ru", "Ru", "Ru", "Ru", "Ru", "Ru", "Ru", "Ru", "Ru", "Ru", "Ru", "Ru", "Ru", "Ru", "Ru", "Ru", "Ru", "Ru", "Ru", "Ru", "Ru", "Ru", "Ru", "Ru", "Ru", "Ru", "Ru", "Ru"], "cell": [[10.8148, 0.0, 0.0], [-5.4074, 9.365892, 0.0], [0.0, 0.0, 12.7848]], "positions": [[-0.0, -0.0, -0.0], [0.0, 1.560982, 2.1308], [-0.0, -0.0, 4.2616], [0.0, 1.560982, 6.3924], [-0.0, -0.0, 8.5232], [0.0, 1.560982, 10.654], [-1.35185, 2.341473, -0.0], [-1.35185, 3.902455, 2.1308], [-1.35185, 2.341473, 4.2616], [-1.35185, 3.902455, 6.3924], [-1.35185, 2.341473, 8.5232], [-1.35185, 3.902455, 10.654], [-2.7037, 4.682946, -0.0], [-2.7037, 6.243928, 2.1308], [-2.7037, 4.682946, 4.2616], [-2.7037, 6.243928, 6.3924], [-2.7037, 4.682946, 8.5232], [-2.7037, 6.243928, 10.654], [-4.05555, 7.024419, -0.0], [-4.05555, 8.585401, 2.1308], [-4.05555, 7.024419, 4.2616], [-4.05555, 8.585401, 6.3924], [-4.05555, 7.024419, 8.5232], [-4.05555, 8.585401, 10.654], [2.7037, -0.0, -0.0], [2.7037, 1.560982, 2.1308], [2.7037, -0.0, 4.2616], [2.7037, 1.560982, 6.3924], [2.7037, -0.0, 8.5232], [2.7037, 1.560982, 10.654], [1.35185, 2.341473, -0.0], [1.35185, 3.902455, 2.1308], [1.35185, 2.341473, 4.2616], [1.35185, 3.902455, 6.3924], [1.35185, 2.341473, 8.5232], [1.35185, 3.902455, 10.654], [-0.0, 4.682946, -0.0], [0.0, 6.243928, 2.1308], [-0.0, 4.682946, 4.2616], [0.0, 6.243928, 6.3924], [-0.0, 4.682946, 8.5232], [0.0, 6.243928, 10.654], [-1.35185, 7.024419, -0.0], [-1.35185, 8.585401, 2.1308], [-1.35185, 7.024419, 4.2616], [-1.35185, 8.585401, 6.3924], [-1.35185, 7.024419, 8.5232], [-1.35185, 8.585401, 10.654], [5.4074, -0.0, -0.0], [5.4074, 1.560982, 2.1308], [5.4074, -0.0, 4.2616], [5.4074, 1.560982, 6.3924], [5.4074, -0.0, 8.5232], [5.4074, 1.560982, 10.654], [4.05555, 2.341473, -0.0], [4.05555, 3.902455, 2.1308], [4.05555, 2.341473, 4.2616], [4.05555, 3.902455, 6.3924], [4.05555, 2.341473, 8.5232], [4.05555, 3.902455, 10.654], [2.7037, 4.682946, -0.0], [2.7037, 6.243928, 2.1308], [2.7037, 4.682946, 4.2616], [2.7037, 6.243928, 6.3924], [2.7037, 4.682946, 8.5232], [2.7037, 6.243928, 10.654], [1.35185, 7.024419, -0.0], [1.35185, 8.585401, 2.1308], [1.35185, 7.024419, 4.2616], [1.35185, 8.585401, 6.3924], [1.35185, 7.024419, 8.5232], [1.35185, 8.585401, 10.654], [8.1111, -0.0, -0.0], [8.1111, 1.560982, 2.1308], [8.1111, -0.0, 4.2616], [8.1111, 1.560982, 6.3924], [8.1111, -0.0, 8.5232], [8.1111, 1.560982, 10.654], [6.75925, 2.341473, -0.0], [6.75925, 3.902455, 2.1308], [6.75925, 2.341473, 4.2616], [6.75925, 3.902455, 6.3924], [6.75925, 2.341473, 8.5232], [6.75925, 3.902455, 10.654], [5.4074, 4.682946, -0.0], [5.4074, 6.243928, 2.1308], [5.4074, 4.682946, 4.2616], [5.4074, 6.243928, 6.3924], [5.4074, 4.682946, 8.5232], [5.4074, 6.243928, 10.654], [4.05555, 7.024419, -0.0], [4.05555, 8.585401, 2.1308], [4.05555, 7.024419, 4.2616], [4.05555, 8.585401, 6.3924], [4.05555, 7.024419, 8.5232], [4.05555, 8.585401, 10.654]]}}, {"cell": "grain with one Sr", "site": "in place of one Ru, 12 neighbours at 2.77–2.81 Å and the next at 3.76", "energy_from_the_grain_eV": 0.0, "k_mesh": [5, 5, 5], "energy_eV": -563167.0670735964, "stress_GPa": [[-2.9448, -0.0, -0.0], [-0.0, -2.9448, -0.0], [-0.0, -0.0, -3.8971]], "total_site_moment_bohr_magnetons": 0.0, "start_made_by": "relaxation in the learned potential PET-OMat", "start_angstrom": {"symbols": ["Sr", "Ru", "Ru", "Ru", "Ru", "Ru", "Ru", "Ru", "Ru", "Ru", "Ru", "Ru", "Ru", "Ru", "Ru", "Ru", "Ru", "Ru", "Ru", "Ru", "Ru", "Ru", "Ru", "Ru", "Ru", "Ru", "Ru", "Ru", "Ru", "Ru", "Ru", "Ru", "Ru", "Ru", "Ru", "Ru", "Ru", "Ru", "Ru", "Ru", "Ru", "Ru", "Ru", "Ru", "Ru", "Ru", "Ru", "Ru", "Ru", "Ru", "Ru", "Ru", "Ru", "Ru", "Ru", "Ru", "Ru", "Ru", "Ru", "Ru", "Ru", "Ru", "Ru", "Ru", "Ru", "Ru", "Ru", "Ru", "Ru", "Ru", "Ru", "Ru", "Ru", "Ru", "Ru", "Ru", "Ru", "Ru", "Ru", "Ru", "Ru", "Ru", "Ru", "Ru", "Ru", "Ru", "Ru", "Ru", "Ru", "Ru", "Ru", "Ru", "Ru", "Ru", "Ru", "Ru"], "cell": [[10.8148, 0.0, 0.0], [-5.4074, 9.365892, 0.0], [0.0, 0.0, 12.7848]], "positions": [[0.000944, 0.003897, 0.004883], [0.000944, 1.631887, 2.245328], [0.000944, 0.003897, 4.26617], [0.000944, 1.56289, 6.397283], [0.000944, 0.003897, 8.528397], [0.000944, 1.631887, 10.549238], [-1.406452, 2.4372, 0.004883], [-1.35454, 3.914012, 2.157526], [-1.366468, 2.354583, 4.292463], [-1.351158, 3.913758, 6.397283], [-1.366468, 2.354583, 8.502103], [-1.35454, 3.914012, 10.637041], [-2.688926, 4.694827, 0.004883], [-2.697939, 6.240848, 2.157526], [-2.705989, 4.684976, 4.274191], [-2.696468, 6.243903, 6.397283], [-2.705989, 4.684976, 8.520375], [-2.697939, 6.240848, 10.637041], [-4.002851, 6.934297, 0.004883], [-3.996575, 8.555794, 2.245328], [-4.054408, 7.010232, 4.292463], [-4.056328, 8.590292, 6.397283], [-4.054408, 7.010232, 8.502103], [-3.996575, 8.555794, 10.549238], [2.811944, 0.006085, 0.004883], [2.690812, 1.556893, 2.129638], [2.720404, 0.012767, 4.292463], [2.708821, 1.56729, 6.397283], [2.720404, 0.012767, 8.502103], [2.690812, 1.556893, 10.664929], [1.40834, 2.4372, 0.004883], [1.356428, 3.914012, 2.157526], [1.368356, 2.354583, 4.292463], [1.353046, 3.913758, 6.397283], [1.368356, 2.354583, 8.502103], [1.356428, 3.914012, 10.637041], [0.000944, 4.677896, 0.004883], [0.000944, 6.247825, 2.137266], [0.000944, 4.692884, 4.270872], [0.000944, 6.247825, 6.397283], [0.000944, 4.692884, 8.523694], [0.000944, 6.247825, 10.6573], [-1.358654, 7.032789, 0.004883], [-1.342455, 8.588614, 2.157526], [-1.345674, 7.025295, 4.270872], [-1.344366, 8.585813, 6.397283], [-1.345674, 7.025295, 8.523694], [-1.342455, 8.588614, 10.637041], [5.408344, -0.012072, 0.004883], [5.408344, 1.565226, 2.140142], [5.408344, 0.00763, 4.274191], [5.408344, 1.570527, 6.397283], [5.408344, 0.00763, 8.520375], [5.408344, 1.565226, 10.654425], [4.056435, 2.345336, 0.004883], [4.056795, 3.906178, 2.140142], [4.054812, 2.344398, 4.264696], [4.061385, 3.903528, 6.397283], [4.054812, 2.344398, 8.52987], [4.056795, 3.906178, 10.654425], [2.690814, 4.694827, 0.004883], [2.699827, 6.240848, 2.157526], [2.707877, 4.684976, 4.274191], [2.698356, 6.243903, 6.397283], [2.707877, 4.684976, 8.520375], [2.699827, 6.240848, 10.637041], [1.360542, 7.032789, 0.004883], [1.344343, 8.588614, 2.157526], [1.347562, 7.025295, 4.270872], [1.346254, 8.585813, 6.397283], [1.347562, 7.025295, 8.523694], [1.344343, 8.588614, 10.637041], [8.004744, 0.006085, 0.004883], [8.125876, 1.556893, 2.129638], [8.096284, 0.012767, 4.292463], [8.107868, 1.56729, 6.397283], [8.096284, 0.012767, 8.502103], [8.125876, 1.556893, 10.664929], [6.760253, 2.345336, 0.004883], [6.759893, 3.906178, 2.140142], [6.761877, 2.344398, 4.264696], [6.755303, 3.903528, 6.397283], [6.761877, 2.344398, 8.52987], [6.759893, 3.906178, 10.654425], [5.408344, 4.686911, 0.004883], [5.408344, 6.263797, 2.129638], [5.408344, 4.688785, 4.264696], [5.408344, 6.243002, 6.397283], [5.408344, 4.688785, 8.52987], [5.408344, 6.263797, 10.664929], [4.004739, 6.934297, 0.004883], [3.998463, 8.555794, 2.245328], [4.056296, 7.010232, 4.292463], [4.058216, 8.590292, 6.397283], [4.056296, 7.010232, 8.502103], [3.998463, 8.555794, 10.549238]]}, "relaxed_by_dft_angstrom": {"symbols": ["Sr", "Ru", "Ru", "Ru", "Ru", "Ru", "Ru", "Ru", "Ru", "Ru", "Ru", "Ru", "Ru", "Ru", "Ru", "Ru", "Ru", "Ru", "Ru", "Ru", "Ru", "Ru", "Ru", "Ru", "Ru", "Ru", "Ru", "Ru", "Ru", "Ru", "Ru", "Ru", "Ru", "Ru", "Ru", "Ru", "Ru", "Ru", "Ru", "Ru", "Ru", "Ru", "Ru", "Ru", "Ru", "Ru", "Ru", "Ru", "Ru", "Ru", "Ru", "Ru", "Ru", "Ru", "Ru", "Ru", "Ru", "Ru", "Ru", "Ru", "Ru", "Ru", "Ru", "Ru", "Ru", "Ru", "Ru", "Ru", "Ru", "Ru", "Ru", "Ru", "Ru", "Ru", "Ru", "Ru", "Ru", "Ru", "Ru", "Ru", "Ru", "Ru", "Ru", "Ru", "Ru", "Ru", "Ru", "Ru", "Ru", "Ru", "Ru", "Ru", "Ru", "Ru", "Ru", "Ru"], "cell": [[10.8148, 0.0, 0.0], [-5.4074, 9.365892, 0.0], [0.0, 0.0, 12.7848]], "positions": [[0.000944, 0.003897, 0.004883], [0.000944, 1.630989, 2.246078], [0.000944, 0.003897, 4.272951], [0.000944, 1.568864, 6.397283], [0.000944, 0.003897, 8.521615], [0.000944, 1.630989, 10.548488], [-1.40566, 2.440309, 0.004883], [-1.354057, 3.910565, 2.157691], [-1.369362, 2.354028, 4.289874], [-1.351161, 3.915223, 6.397283], [-1.369362, 2.354028, 8.504692], [-1.354057, 3.910565, 10.636875], [-2.688421, 4.695119, 0.004883], [-2.700682, 6.242989, 2.157691], [-2.706816, 4.684498, 4.273728], [-2.695201, 6.243168, 6.397283], [-2.706816, 4.684498, 8.520839], [-2.700682, 6.242989, 10.636875], [-3.999763, 6.933427, 0.004883], [-3.997353, 8.556243, 2.246078], [-4.056336, 7.008004, 4.289874], [-4.051154, 8.587305, 6.397283], [-4.056336, 7.008004, 8.504692], [-3.997353, 8.556243, 10.548488], [2.814241, 0.003846, 0.004883], [2.686789, 1.55457, 2.131323], [2.72137, 0.015551, 4.289874], [2.709253, 1.56754, 6.397283], [2.72137, 0.015551, 8.504692], [2.686789, 1.55457, 10.663244], [1.407548, 2.440309, 0.004883], [1.355945, 3.910565, 2.157691], [1.37125, 2.354028, 4.289874], [1.353049, 3.915223, 6.397283], [1.37125, 2.354028, 8.504692], [1.355945, 3.910565, 10.636875], [0.000944, 4.674781, 0.004883], [0.000944, 6.247825, 2.1398], [0.000944, 4.690687, 4.267214], [0.000944, 6.247825, 6.397283], [0.000944, 4.690687, 8.527352], [0.000944, 6.247825, 10.654766], [-1.361352, 7.034347, 0.004883], [-1.345681, 8.589919, 2.157691], [-1.347577, 7.026394, 4.267214], [-1.343095, 8.585083, 6.397283], [-1.347577, 7.026394, 8.527352], [-1.345681, 8.589919, 10.636875], [5.408344, -0.012656, 0.004883], [5.408344, 1.56534, 2.13855], [5.408344, 0.008585, 4.273728], [5.408344, 1.568369, 6.397283], [5.408344, 0.008585, 8.520839], [5.408344, 1.56534, 10.656017], [4.050439, 2.341874, 0.004883], [4.056894, 3.906121, 2.13855], [4.055364, 2.344718, 4.264196], [4.059517, 3.904607, 6.397283], [4.055364, 2.344718, 8.53037], [4.056894, 3.906121, 10.656017], [2.690309, 4.695119, 0.004883], [2.70257, 6.242989, 2.157691], [2.708704, 4.684498, 4.273728], [2.697089, 6.243168, 6.397283], [2.708704, 4.684498, 8.520839], [2.70257, 6.242989, 10.636875], [1.36324, 7.034347, 0.004883], [1.34757, 8.589919, 2.157691], [1.349465, 7.026394, 4.267214], [1.344983, 8.585083, 6.397283], [1.349465, 7.026394, 8.527352], [1.34757, 8.589919, 10.636875], [8.002447, 0.003846, 0.004883], [8.129899, 1.55457, 2.131323], [8.095318, 0.015551, 4.289874], [8.107435, 1.56754, 6.397283], [8.095318, 0.015551, 8.504692], [8.129899, 1.55457, 10.663244], [6.766249, 2.341874, 0.004883], [6.759795, 3.906121, 2.13855], [6.761324, 2.344718, 4.264196], [6.757171, 3.904607, 6.397283], [6.761324, 2.344718, 8.53037], [6.759795, 3.906121, 10.656017], [5.408344, 4.693835, 0.004883], [5.408344, 6.268442, 2.131323], [5.408344, 4.688147, 4.264196], [5.408344, 6.242502, 6.397283], [5.408344, 4.688147, 8.53037], [5.408344, 6.268442, 10.663244], [4.001651, 6.933427, 0.004883], [3.999241, 8.556243, 2.246078], [4.058224, 7.008004, 4.289874], [4.053042, 8.587305, 6.397283], [4.058224, 7.008004, 8.504692], [3.999241, 8.556243, 10.548488]]}}, {"cell": "close-packed stack, pure, with no fault", "k_mesh": [17, 17, 6], "energy_eV": -141376.86864928063, "stress_GPa": [[-0.0061, -0.0, -0.0], [-0.0, -0.0061, 0.0], [-0.0, 0.0, -0.0593]], "total_site_moment_bohr_magnetons": 0.0, "start_made_by": "the ideal lattice", "start_angstrom": {"symbols": ["Ru", "Ru", "Ru", "Ru", "Ru", "Ru", "Ru", "Ru", "Ru", "Ru", "Ru", "Ru", "Ru", "Ru", "Ru", "Ru", "Ru", "Ru", "Ru", "Ru", "Ru", "Ru", "Ru", "Ru"], "cell": [[5.408, 0.0, 0.0], [2.704, 4.683465, 0.0], [0.0, 0.0, 12.786]], "positions": [[0.0, 0.0, 0.0], [6.76, 3.902888, 2.131], [1.352, 2.341733, 0.0], [5.408, 1.561155, 2.131], [2.704, 0.0, 0.0], [4.056, 3.902888, 2.131], [4.056, 2.341733, 0.0], [2.704, 1.561155, 2.131], [0.0, 0.0, 4.262], [6.76, 3.902888, 6.393], [1.352, 2.341733, 4.262], [5.408, 1.561155, 6.393], [2.704, 0.0, 4.262], [4.056, 3.902888, 6.393], [4.056, 2.341733, 4.262], [2.704, 1.561155, 6.393], [0.0, 0.0, 8.524], [6.76, 3.902888, 10.655], [1.352, 2.341733, 8.524], [5.408, 1.561155, 10.655], [2.704, 0.0, 8.524], [4.056, 3.902888, 10.655], [4.056, 2.341733, 8.524], [2.704, 1.561155, 10.655]]}, "relaxed_by_dft_angstrom": {"symbols": ["Ru", "Ru", "Ru", "Ru", "Ru", "Ru", "Ru", "Ru", "Ru", "Ru", "Ru", "Ru", "Ru", "Ru", "Ru", "Ru", "Ru", "Ru", "Ru", "Ru", "Ru", "Ru", "Ru", "Ru"], "cell": [[5.408, 0.0, 0.0], [2.704, 4.683465, 0.0], [0.0, 0.0, 12.786]], "positions": [[-0.0, 0.0, -0.0], [6.76, 3.902888, 2.131], [1.352, 2.341733, -0.0], [5.408, 1.561155, 2.131], [2.704, 0.0, -0.0], [4.056, 3.902888, 2.131], [4.056, 2.341733, -0.0], [2.704, 1.561155, 2.131], [-0.0, 0.0, 4.262], [6.76, 3.902888, 6.393], [1.352, 2.341733, 4.262], [5.408, 1.561155, 6.393], [2.704, 0.0, 4.262], [4.056, 3.902888, 6.393], [4.056, 2.341733, 4.262], [2.704, 1.561155, 6.393], [-0.0, 0.0, 8.524], [6.76, 3.902888, 10.655], [1.352, 2.341733, 8.524], [5.408, 1.561155, 10.655], [2.704, 0.0, 8.524], [4.056, 3.902888, 10.655], [4.056, 2.341733, 8.524], [2.704, 1.561155, 10.655]]}}, {"cell": "close-packed stack, pure, with a fault", "k_mesh": [17, 17, 6], "energy_eV": -141375.7587891387, "stress_GPa": [[0.8181, -0.0008, 0.0001], [-0.0008, 0.8171, -0.0001], [0.0001, -0.0001, -4.6224]], "total_site_moment_bohr_magnetons": 0.0, "start_made_by": "the ideal lattice", "start_angstrom": {"symbols": ["Ru", "Ru", "Ru", "Ru", "Ru", "Ru", "Ru", "Ru", "Ru", "Ru", "Ru", "Ru", "Ru", "Ru", "Ru", "Ru", "Ru", "Ru", "Ru", "Ru", "Ru", "Ru", "Ru", "Ru"], "cell": [[5.408, 0.0, 0.0], [2.704, 4.683465, 0.0], [-1.352, 0.780578, 12.786]], "positions": [[0.0, 0.0, 0.0], [6.76, 3.902888, 2.131], [1.352, 2.341733, 0.0], [5.408, 1.561155, 2.131], [2.704, 0.0, 0.0], [4.056, 3.902888, 2.131], [4.056, 2.341733, 0.0], [2.704, 1.561155, 2.131], [2.704, 4.683465, 4.262], [1.352, 3.902888, 6.393], [1.352, 2.341733, 4.262], [0.0, 1.561155, 6.393], [5.408, 4.683465, 4.262], [4.056, 3.902888, 6.393], [4.056, 2.341733, 4.262], [2.704, 1.561155, 6.393], [2.704, 4.683465, 8.524], [1.352, 3.902888, 10.655], [1.352, 2.341733, 8.524], [0.0, 1.561155, 10.655], [5.408, 4.683465, 8.524], [4.056, 3.902888, 10.655], [4.056, 2.341733, 8.524], [2.704, 1.561155, 10.655]]}, "relaxed_by_dft_angstrom": {"symbols": ["Ru", "Ru", "Ru", "Ru", "Ru", "Ru", "Ru", "Ru", "Ru", "Ru", "Ru", "Ru", "Ru", "Ru", "Ru", "Ru", "Ru", "Ru", "Ru", "Ru", "Ru", "Ru", "Ru", "Ru"], "cell": [[5.408, 0.0, 0.0], [2.704, 4.683465, 0.0], [-1.352, 0.780578, 12.786]], "positions": [[3.4e-05, -2e-05, 0.042559], [6.760016, 3.902878, 2.158645], [1.352034, 2.341713, 0.042559], [5.408016, 1.561146, 2.158645], [2.704034, -2e-05, 0.042559], [4.056016, 3.902878, 2.158645], [4.056034, 2.341713, 0.042559], [2.704016, 1.561146, 2.158645], [2.704011, 4.683459, 4.260442], [1.351989, 3.902894, 6.394558], [1.352011, 2.341726, 4.260442], [-1.1e-05, 1.561162, 6.394558], [5.408011, 4.683459, 4.260442], [4.055989, 3.902894, 6.394558], [4.056011, 2.341726, 4.260442], [2.703989, 1.561162, 6.394558], [2.703984, 4.683475, 8.496355], [1.351966, 3.902908, 10.612441], [1.351984, 2.341742, 8.496355], [-3.4e-05, 1.561175, 10.612441], [5.407984, 4.683475, 8.496355], [4.055966, 3.902908, 10.612441], [4.055984, 2.341742, 8.496355], [2.703966, 1.561175, 10.612441]]}}, {"cell": "close-packed stack, one Sr, with no fault", "k_mesh": [13, 13, 5], "energy_eV": -139036.50711411238, "stress_GPa": [[0.566, 0.0, -0.0], [0.0, 0.566, -0.0], [-0.0, -0.0, -2.119]], "total_site_moment_bohr_magnetons": 0.0, "start_made_by": "relaxation in the learned potential PET-OMat", "start_angstrom": {"symbols": ["Sr", "Ru", "Ru", "Ru", "Ru", "Ru", "Ru", "Ru", "Ru", "Ru", "Ru", "Ru", "Ru", "Ru", "Ru", "Ru", "Ru", "Ru", "Ru", "Ru", "Ru", "Ru", "Ru", "Ru"], "cell": [[5.472, 0.0, 0.0], [2.736, 4.738891, 0.0], [0.0, 0.0, 12.939]], "positions": [[-0.007823, 0.013176, 0.005037], [6.789907, 3.937847, 2.322841], [1.341614, 2.393338, 0.005037], [5.464177, 1.641615, 2.322841], [2.728177, -0.008258, 0.005037], [4.138447, 3.937847, 2.322841], [4.114739, 2.393338, 0.005037], [2.728177, 1.592806, 2.104837], [-0.007823, 0.013176, 4.349995], [6.833886, 3.963239, 6.474537], [1.382236, 2.369886, 4.374483], [5.464177, 1.590832, 6.474537], [2.728177, 0.038647, 4.374483], [4.094467, 3.963239, 6.474537], [4.074118, 2.369886, 4.374483], [2.728177, 1.592806, 6.474537], [-0.007823, 0.013176, 8.599079], [6.789907, 3.937847, 10.626232], [1.382236, 2.369886, 8.574591], [5.464177, 1.641615, 10.626232], [2.728177, 0.038647, 8.574591], [4.138447, 3.937847, 10.626232], [4.074118, 2.369886, 8.574591], [2.728177, 1.592806, 10.844237]]}, "relaxed_by_dft_angstrom": {"symbols": ["Sr", "Ru", "Ru", "Ru", "Ru", "Ru", "Ru", "Ru", "Ru", "Ru", "Ru", "Ru", "Ru", "Ru", "Ru", "Ru", "Ru", "Ru", "Ru", "Ru", "Ru", "Ru", "Ru", "Ru"], "cell": [[5.472, 0.0, 0.0], [2.736, 4.738891, 0.0], [0.0, 0.0, 12.939]], "positions": [[-0.007823, 0.013176, 0.005037], [6.784645, 3.934809, 2.311721], [1.354548, 2.385871, 0.005037], [5.464177, 1.647692, 2.311721], [2.728177, 0.006677, 0.005037], [4.143709, 3.934809, 2.311721], [4.101805, 2.385871, 0.005037], [2.728177, 1.592806, 2.122181], [-0.007823, 0.013176, 4.352171], [6.833258, 3.962876, 6.474537], [1.383137, 2.369365, 4.369398], [5.464177, 1.591558, 6.474537], [2.728177, 0.039688, 4.369398], [4.095096, 3.962876, 6.474537], [4.073217, 2.369365, 4.369398], [2.728177, 1.592806, 6.474537], [-0.007823, 0.013176, 8.596903], [6.784645, 3.934809, 10.637353], [1.383137, 2.369365, 8.579676], [5.464177, 1.647692, 10.637353], [2.728177, 0.039688, 8.579676], [4.143709, 3.934809, 10.637353], [4.073217, 2.369365, 8.579676], [2.728177, 1.592806, 10.826893]]}}, {"cell": "close-packed stack, one Sr in layer 1 from a fault", "k_mesh": [13, 13, 5], "energy_eV": -139036.2248877466, "stress_GPa": [[-0.3447, 0.0083, -0.0256], [0.0083, 0.1641, -0.4442], [-0.0256, -0.4442, -5.6087]], "total_site_moment_bohr_magnetons": 0.0, "start_made_by": "relaxation in the learned potential PET-OMat", "start_angstrom": {"symbols": ["Sr", "Ru", "Ru", "Ru", "Ru", "Ru", "Ru", "Ru", "Ru", "Ru", "Ru", "Ru", "Ru", "Ru", "Ru", "Ru", "Ru", "Ru", "Ru", "Ru", "Ru", "Ru", "Ru", "Ru"], "cell": [[5.472, 0.0, 0.0], [2.736, 4.738891, 0.0], [-1.368, 0.789815, 12.939]], "positions": [[-0.00692, 0.218498, -0.063737], [6.82251, 3.923888, 2.314445], [1.47008, 2.505093, 0.051422], [5.464062, 1.642821, 2.359217], [2.728172, -0.110203, 0.116976], [4.104807, 3.924401, 2.310833], [3.988502, 2.504467, 0.052234], [2.727861, 1.576886, 2.181999], [2.730852, 4.739454, 4.349429], [1.361364, 3.960393, 6.466011], [1.384092, 2.365492, 4.38466], [-0.015141, 1.57492, 6.468378], [5.460961, 4.753897, 4.376301], [4.095105, 3.949515, 6.478952], [4.070973, 2.368098, 4.375665], [2.734748, 1.572658, 6.464609], [2.738458, 4.722409, 8.558585], [1.361485, 3.844761, 10.62973], [1.360151, 2.379928, 8.534596], [0.083363, 1.610414, 10.571228], [5.453396, 4.721064, 8.5662], [4.096245, 3.920764, 10.827293], [4.095898, 2.381143, 8.565547], [2.637163, 1.609941, 10.57033]]}, "relaxed_by_dft_angstrom": {"symbols": ["Sr", "Ru", "Ru", "Ru", "Ru", "Ru", "Ru", "Ru", "Ru", "Ru", "Ru", "Ru", "Ru", "Ru", "Ru", "Ru", "Ru", "Ru", "Ru", "Ru", "Ru", "Ru", "Ru", "Ru"], "cell": [[5.472, 0.0, 0.0], [2.736, 4.738891, 0.0], [-1.368, 0.789815, 12.939]], "positions": [[-0.006537, 0.230525, -0.061591], [6.827524, 3.927434, 2.310102], [1.478161, 2.515658, 0.051233], [5.465132, 1.642685, 2.349439], [2.730529, -0.121861, 0.112163], [4.099723, 3.924415, 2.311176], [3.985331, 2.520295, 0.048277], [2.731778, 1.571094, 2.166472], [2.729701, 4.742825, 4.342962], [1.359884, 3.959973, 6.473514], [1.380714, 2.367378, 4.379436], [-0.016442, 1.575039, 6.480756], [5.461928, 4.756261, 4.368778], [4.09571, 3.948523, 6.484474], [4.075355, 2.367699, 4.366559], [2.736319, 1.57466, 6.454226], [2.735878, 4.720154, 8.558457], [1.348736, 3.841251, 10.642195], [1.359801, 2.380332, 8.546007], [0.081628, 1.604887, 10.577905], [5.453234, 4.723266, 8.574698], [4.108355, 3.905981, 10.817838], [4.093027, 2.378078, 8.576579], [2.632718, 1.604151, 10.579247]]}}, {"cell": "close-packed stack, one Sr in layer 2 from a fault", "k_mesh": [13, 13, 5], "energy_eV": -139035.76561914317, "stress_GPa": [[0.7437, -0.0634, -0.0976], [-0.0634, 0.6705, 0.0564], [-0.0976, 0.0564, -5.3907]], "total_site_moment_bohr_magnetons": 0.0, "start_made_by": "relaxation in the learned potential PET-OMat", "start_angstrom": {"symbols": ["Ru", "Sr", "Ru", "Ru", "Ru", "Ru", "Ru", "Ru", "Ru", "Ru", "Ru", "Ru", "Ru", "Ru", "Ru", "Ru", "Ru", "Ru", "Ru", "Ru", "Ru", "Ru", "Ru", "Ru"], "cell": [[5.472, 0.0, 0.0], [2.736, 4.738891, 0.0], [-1.368, 0.789815, 12.939]], "positions": [[0.075651, 0.038112, -0.145251], [6.826394, 3.935161, 2.101248], [1.353965, 2.252218, -0.145251], [5.483669, 1.551123, 2.214044], [2.633708, 0.037287, -0.141887], [4.089119, 3.958819, 2.215293], [4.093375, 2.353809, 0.142552], [2.701267, 1.55499, 2.215293], [2.755995, 4.745746, 4.455084], [1.352967, 3.935984, 6.478182], [1.353207, 2.316045, 4.455084], [-0.030736, 1.575605, 6.519579], [5.426113, 4.743613, 4.453516], [4.093327, 3.914345, 6.505418], [4.093401, 2.353794, 4.284674], [2.741887, 1.573583, 6.505418], [2.722354, 4.712843, 8.57431], [1.317842, 3.956263, 10.698391], [1.364881, 2.361631, 8.57431], [-0.004322, 1.560355, 10.709046], [5.460123, 4.723977, 8.59545], [4.128027, 3.962171, 10.709705], [4.082966, 2.359818, 8.572463], [2.717818, 1.519618, 10.709705]]}, "relaxed_by_dft_angstrom": {"symbols": ["Ru", "Sr", "Ru", "Ru", "Ru", "Ru", "Ru", "Ru", "Ru", "Ru", "Ru", "Ru", "Ru", "Ru", "Ru", "Ru", "Ru", "Ru", "Ru", "Ru", "Ru", "Ru", "Ru", "Ru"], "cell": [[5.472, 0.0, 0.0], [2.736, 4.738891, 0.0], [-1.368, 0.789815, 12.939]], "positions": [[0.072135, 0.046878, -0.140225], [6.83196, 3.931947, 2.092518], [1.344616, 2.250879, -0.140225], [5.468677, 1.559778, 2.210037], [2.627022, 0.041147, -0.131106], [4.094751, 3.943438, 2.209794], [4.0971, 2.351658, 0.129371], [2.717404, 1.557803, 2.209794], [2.761326, 4.745131, 4.43881], [1.357811, 3.933187, 6.471015], [1.356405, 2.311736, 4.43881], [-0.029402, 1.574834, 6.521791], [5.427615, 4.742746, 4.445315], [4.093625, 3.913062, 6.508849], [4.095321, 2.352686, 4.29582], [2.743147, 1.573966, 6.508849], [2.718278, 4.711976, 8.580762], [1.315288, 3.957738, 10.689781], [1.363594, 2.365595, 8.580762], [0.000956, 1.557307, 10.724398], [5.459493, 4.724341, 8.600857], [4.125455, 3.971237, 10.718495], [4.081739, 2.360527, 8.573607], [2.708681, 1.517312, 10.718495]]}}, {"cell": "close-packed stack, one Sr in layer 3 from a fault", "k_mesh": [13, 13, 5], "energy_eV": -139035.35398303627, "stress_GPa": [[1.4225, 0.0016, 0.1291], [0.0016, 1.4243, -0.0745], [0.1291, -0.0745, -6.2911]], "total_site_moment_bohr_magnetons": 0.0, "start_made_by": "relaxation in the learned potential PET-OMat", "start_angstrom": {"symbols": ["Ru", "Ru", "Ru", "Ru", "Ru", "Ru", "Ru", "Ru", "Sr", "Ru", "Ru", "Ru", "Ru", "Ru", "Ru", "Ru", "Ru", "Ru", "Ru", "Ru", "Ru", "Ru", "Ru", "Ru"], "cell": [[5.472, 0.0, 0.0], [2.736, 4.738891, 0.0], [-1.368, 0.789815, 12.939]], "positions": [[0.021202, 0.007141, 0.018022], [6.802057, 3.942583, 2.022835], [1.37702, 2.38362, -0.045433], [5.475437, 1.64481, 2.022835], [2.728624, 0.011863, -0.039943], [4.154705, 3.939184, 2.026626], [4.106824, 2.398975, -0.039943], [2.743149, 1.594885, 2.221449], [2.740877, 4.755458, 4.308481], [1.32924, 3.942042, 6.5915], [1.354862, 2.396413, 4.285913], [0.003497, 1.645788, 6.5915], [5.477123, 4.732302, 4.289671], [4.150474, 3.941626, 6.596744], [4.129053, 2.397377, 4.289671], [2.740541, 1.596391, 6.385953], [2.739487, 4.75626, 8.593479], [1.354597, 3.941511, 10.712906], [1.397042, 2.37206, 8.620615], [0.016635, 1.624094, 10.712906], [5.477444, 4.785195, 8.619803], [4.129499, 3.953736, 10.73302], [4.083407, 2.370653, 8.619803], [2.726196, 1.604673, 10.705566]]}, "relaxed_by_dft_angstrom": {"symbols": ["Ru", "Ru", "Ru", "Ru", "Ru", "Ru", "Ru", "Ru", "Sr", "Ru", "Ru", "Ru", "Ru", "Ru", "Ru", "Ru", "Ru", "Ru", "Ru", "Ru", "Ru", "Ru", "Ru", "Ru"], "cell": [[5.472, 0.0, 0.0], [2.736, 4.738891, 0.0], [-1.368, 0.789815, 12.939]], "positions": [[0.027453, 0.003533, 0.006761], [6.812891, 3.952663, 2.030029], [1.351043, 2.398618, -0.037879], [5.472125, 1.630387, 2.030029], [2.719863, -0.015492, -0.034252], [4.143465, 3.945673, 2.034213], [4.126134, 2.42024, -0.034252], [2.743096, 1.594916, 2.187791], [2.744574, 4.753323, 4.323997], [1.323266, 3.938431, 6.595294], [1.363915, 2.391186, 4.258707], [0.003637, 1.652767, 6.595294], [5.480087, 4.749674, 4.267872], [4.157488, 3.937577, 6.601618], [4.115491, 2.386124, 4.267872], [2.740733, 1.59628, 6.397807], [2.738879, 4.756611, 8.607352], [1.345267, 3.913219, 10.718479], [1.397738, 2.371659, 8.62414], [0.036472, 1.646319, 10.718479], [5.480163, 4.785635, 8.624035], [4.141838, 3.946612, 10.730997], [4.084386, 2.368077, 8.624035], [2.708988, 1.614608, 10.70556]]}}], "run_times": ["r²SCAN lattice constants in the DFT code (2 atoms): 54 s on 16 vCPUs (Intel Xeon).", "r²SCAN equation of state in the DFT code (2 atoms): 19 s on 16 vCPUs (AMD EPYC).", "vibrations with the learned potential PET-OMat (96 atoms): 56 s on 16 vCPUs (AMD EPYC).", "search for sites, and vibrations, with the learned potential PET-OMat (96 atoms): 108 s on 16 vCPUs (AMD EPYC).", "r²SCAN relaxation, 7 runs (24 to 96 atoms): 39 to 744 s each on 16 vCPUs (AMD EPYC, Intel Xeon).", "r²SCAN relaxation (24 atoms): 171 s on 60 vCPUs (AMD EPYC).", "search for states of lower symmetry with the learned potential PET-OMat (24 atoms): 23 s on 16 vCPUs (AMD EPYC)."]}